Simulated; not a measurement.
{"property": "binding of a point defect to a dislocation", "host": "Si", "host_structure": "diamond-cubic", "dislocation": "Frank partial of vacancy type", "burgers_vector": "1/3⟨111⟩, 3.14 Å long", "line": "⟨110⟩", "fault_plane": "{111}", "form": "5/7 ring, with every atom fourfold (rings as seen along the line), which in r²SCAN lies 0.07 eV/Å above the lowest form found", "defect": "In in place of Si", "series": ["Substitutes for Si, and its vacancy, at the Frank partial of vacancy type in Si, by defect", "In in place of Si at the dislocations of Si, by dislocation", "Substitutional In at the Frank partial of vacancy type in diamond-cubic elements, by host"], "definition": "The defect's energy in the perfect crystal less that at its best place found at the core, each over the same cell without it, so that a positive value means attraction. The defect is defined by the atoms added and removed, and may take any shape. The main value has the Fermi level at the middle of each method's own gap, and on each side the charge that HSE06 makes stable there, among those found. The cores' own bands keep their filling.", "cell": "A periodic cell of 616 atoms, 15.4 Å long along the line, has two straight dislocations of opposite sign, joined by a ribbon of intrinsic stacking fault. Each lies 16 Å from the nearest other, and the cell was strained to cancel its mean stress, except along the line. One dislocation takes the defect.", "method": "Plane-wave PAW DFT in our DFT code, at 0 K, with no vibrations or spin–orbit coupling. Every run has a cutoff of 330 eV (the middle of its fade, and below the program's default for many elements) and Gaussian smearing of 0.01 eV. r²SCAN relaxed the structures, at its own lattice. The values in HSE06 and a dielectric-dependent r²SCAN hybrid (8.5% exact exchange, which is 1/ε∞ in r²SCAN) are single points on those. Each supercell's energy follows our DFT code's search for lower electronic states, magnetic ones included. The reference is a perfect supercell of 576 atoms with the same length along the line. Forces are under 0.02 eV/Å, at the k-point (¼, ¼, ¼). Charged cells have Kumagai and Oba's correction, with r²SCAN's static permittivity (a mean of 11.7), and the two cells are aligned by the potential at the atoms farthest from the cores. A charge counts only where our own test finds its carriers bound to the defect, and not spread through the cell or along a core. A carrier that only a hybrid's own relaxation would trap is missed.", "search": "At the core the learned potential PET-MAD made 65 relaxations, from unlike sites and from random leaps. At each charge of the main search another learned potential relaxed 45 starts. DFT relaxed 16 structures: the lowest of those and some sites picked for their strain or bonding, and at other charges its own lowest and some with a bond opened. The perfect crystal was searched likewise, with 3 in DFT.", "known_errors": "This kind of calculation missed its small check against measurements. In Si, r²SCAN binds neutral O 44% and neutral B 90% more strongly than measured, and neutral Au 53% more weakly, though measurements average over sites. A weaker check of sites, mostly against images of nitride alloys, passed with 9 of 10: in eight cases in GaN, AlN and diamond (four from one experiment) r²SCAN puts the solute on the observed side of the core, as its size alone would, and in GaN it picks the dislocation that gathers more Al, but not the one that gathers more Mg. Binding energies in other hosts, and the charge levels, are unchecked. In 15 repeats, a cell with 1.8 times the atoms changed r²SCAN's binding by 0.025 eV (3%) on average, and by up to 0.08 eV (20%) for a charged dopant in GaAs. In 5, a longer line changed it by 0.016 eV (1%) on average. In 29 random cases, two searches from different seeds, one twice as wide and neither with exchanges of atoms, gave main values within 0.05 eV in 25. For a vacancy and an interstitial in SiC they differed by 0.6 and 0.7 eV (19 and 66%). In 6 cases the energy at some charge differed by over 0.1 eV, so the other charges and the levels are less sure. On 67 bindings in 14 semiconductors, r²SCAN in VASP differed by 0.024 eV (2%) on average, and at most by 0.18 eV (43%), for Cu in InP. That leaves out five in which VASP ended in another spin state, and those in which it gave no value. In 58 tests of r²SCAN, PBEsol and RPBE on small cells, these settings gave forces within 0.5% of those at 600 eV with the default cores.", "charge": {"at_the_core": 1, "in_the_perfect_crystal": -1}, "binding_energy_eV": {"r²SCAN": 1.07, "HSE06": 1.16, "dielectric-dependent r²SCAN hybrid": 1.06}, "agreement": "All find attraction. They span 0.10 eV, or 9% of their mean size.", "by_charge": {"+3": {"r²SCAN at the core": "leaves holes in a band", "r²SCAN in the perfect crystal": "not calculated"}, "+1": {"r²SCAN at the core": "4 Si at 2.56–2.79 Å, 0.0 μB", "r²SCAN in the perfect crystal": "leaves holes in a band"}, "0": {"r²SCAN at the core": "4 Si at 2.59–2.67 Å, 1.0 μB", "r²SCAN in the perfect crystal": "4 Si at 2.51–2.55 Å, 1.0 μB", "binding_eV": {"r²SCAN": 1.37, "HSE06": 1.53}}, "−1": {"r²SCAN at the core": "4 Si at 2.57–2.66 Å, 0.0 μB", "r²SCAN in the perfect crystal": "4 Si at 2.51–2.52 Å, 0.0 μB", "binding_eV": {"r²SCAN": 1.01, "HSE06": 1.04}}}, "charge_levels": {"about": "Transitions between the charges that count, in eV above the perfect crystal's valence edge, so with no shallow, hydrogen-like ones. HSE06 has only the charges that r²SCAN makes stable in or near its gap, at the core or in the crystal. The core's are given only within the window in which the clean core stays neutral, as judged by the clean array's bands and by opening a bond to trap two carriers.", "r²SCAN": {"crystal's_gap": 0.77, "in_the_perfect_crystal": {"0/−1": 0.07}, "window": [0.15, 0.54], "at_the_core": {"+1/0": 0.4, "0/−1": 0.43}, "binding_eV_with_the_Fermi_level_at_the_window's_ends": [1.54, 1.01]}, "HSE06": {"crystal's_gap": 1.15, "in_the_perfect_crystal": {"0/−1": 0.13}, "window": [0.17, 0.92], "at_the_core": {"+1/−1": 0.64}, "binding_eV_with_the_Fermi_level_at_the_window's_ends": [1.97, 1.04]}}, "by_place": {"about": "r²SCAN's binding at each unlike place that it relaxed, with the charge −1 there and in the perfect crystal.", "columns": ["x from the core's middle (Å)", "y", "the clean site's volume (% over the crystal's)", "nearest atoms", "binding (eV)"], "rows": [[2.6, 2.5, 9.8, "4 Si at 2.57–2.66 Å", 1.01], [2.7, 0.2, 4.9, "5 Si at 2.57–3.11 Å", 0.98], [1.8, -1.0, 5.8, "4 Si at 2.58–2.61 Å", 0.85], [-0.2, -0.1, -3.4, "5 Si at 2.52–3.01 Å", 0.3], [-7.3, 10.8, 0.2, "4 Si at 2.51–2.53 Å", 0.0, "between the dislocations"], [-3.1, 1.0, -10.0, "4 Si at 2.45–2.54 Å", -0.91]]}, "structures_in_r²SCAN": {"about": "Of the main states. Atoms are given in Å from the guest, with z along the line, and at the core y normal to {111}. The crystal's nearest neighbours are 2.36 Å apart. A Löwdin charge depends on its basis, and suits only a comparison of the two places.", "clean_core": {"period_ang": 3.85, "in_7.70_ang_of_line": {"rings_of_3_4_5_or_7_atoms": {"5": 4, "7": 6}, "atoms_without_their_four_usual_neighbours": {}}, "shortest_and_longest_bonds_ang": {"Si–Si": [2.26, 2.56]}, "least_and_greatest_bond_angle_deg": [85, 134]}, "at_the_core": {"ang_from_the_core's_middle": 2.1, "side": "away from the extra half-plane (stretched)", "clean_site's_Voronoi_volume_percent_over_the_crystal's": 5.8, "clean_site's_neighbours": {"Si": 4}, "electron's_potential_energy_at_the_clean_site_over_the_far_atoms'_eV": -0.27, "nearest_atoms": "4 Si at 2.56–2.79 Å", "ang_off_its_site": 0.45, "host_atoms_that_moved_over_0.3_bonds": 0, "Lowdin_charge_e": 0.19, "moment_added_to_the_cell_muB": 0.0, "charge_correction_eV": 0.06, "atoms": ["In 0.00 0.00 0.00", "Si 1.13 1.38 1.84", "Si -0.27 -2.58 -0.03", "Si -1.96 1.13 -1.61", "Si 0.55 1.38 -2.37", "Si -2.51 2.20 0.45", "Si -2.06 0.96 2.49", "Si -0.05 0.19 3.51", "Si 2.90 0.40 -2.03", "Si 3.26 0.43 1.83", "Si 0.95 -3.14 1.88", "Si 0.90 -3.10 -2.01", "Si -3.56 -0.71 -1.73", "Si 3.10 -2.03 1.85", "Si 3.05 -2.04 -2.00"]}, "in_the_perfect_crystal": {"nearest_atoms": "4 Si at 2.51–2.52 Å", "ang_off_its_site": 0.0, "host_atoms_that_moved_over_0.3_bonds": 0, "Lowdin_charge_e": -0.07, "moment_added_to_the_cell_muB": 0.0, "charge_correction_eV": 0.06, "atoms": ["In 0.00 0.00 0.00", "Si 1.19 -0.84 2.05", "Si 1.19 -0.84 -2.05", "Si -2.37 -0.84 0.00", "Si 0.00 2.52 0.00", "Si 0.02 -0.01 3.88", "Si 0.02 -0.01 -3.88", "Si -3.38 -0.01 1.93", "Si -2.26 -3.17 0.00", "Si -3.38 -0.01 -1.93", "Si -1.11 3.19 1.93", "Si 2.23 3.19 0.00", "Si -1.11 3.19 -1.93", "Si 1.13 -3.17 1.96", "Si 1.13 -3.17 -1.96", "Si 3.37 -0.01 1.96", "Si 3.37 -0.01 -1.96"]}}, "run_times": ["r²SCAN relaxation of the host alone in the dipole's cell, with a search for lower electronic states, in our DFT code (616 atoms): 462 s on 32 vCPUs (AMD EPYC).", "a search of a defect's sites and shapes, with the learned potential PET-MAD, 2 runs (576 to 616 atoms): 145 to 225 s each on 16 vCPUs (AMD EPYC, Intel Xeon).", "r²SCAN relaxation of the defect in the dipole's cell, with a search for lower electronic states, in our DFT code, 16 runs (616 atoms): 28 to 61 s each on one H100.", "relaxations with a learned potential, and not DFT, 7 runs (576 to 616 atoms): 3 to 15 s each on one shared H100.", "r²SCAN relaxation of the host after the guest has left, in the dipole's cell, with a search for lower electronic states, in our DFT code (616 atoms): 33 s on one H100.", "HSE06 single point of the defect in the dipole's cell, with a search for lower electronic states, in our DFT code, 3 runs (616 atoms): 52 to 63 s each on one H100.", "HSE06 single point of the host alone in the dipole's cell, with a search for lower electronic states, in our DFT code (616 atoms): 51 s on one H200.", "r²SCAN relaxation of carriers that the clean core traps, in the dipole's cell, with a search for lower electronic states, in our DFT code, 2 runs (616 atoms): 401 to 707 s each on 32 vCPUs (AMD EPYC).", "dielectric-dependent r²SCAN hybrid single point of the defect in the dipole's cell, with a search for lower electronic states, in our DFT code (616 atoms): 69 s on one H100.", "dielectric-dependent r²SCAN hybrid single point of the host alone in the dipole's cell, with a search for lower electronic states, in our DFT code (616 atoms): 67 s on one H200.", "r²SCAN relaxation of the host alone in the perfect supercell, with a search for lower electronic states, in our DFT code (576 atoms): 321 s on 32 vCPUs (AMD EPYC).", "r²SCAN relaxation of the defect in the perfect supercell, with a search for lower electronic states, in our DFT code, 3 runs (576 atoms): 489 to 1,860 s each on 32 vCPUs (AMD EPYC).", "HSE06 single point of the defect in the perfect supercell, with a search for lower electronic states, in our DFT code (576 atoms): 55 s on one H200.", "HSE06 single point of the host alone in the perfect supercell, with a search for lower electronic states, in our DFT code (576 atoms): 47 s on one H100.", "HSE06 single point of the defect in the perfect supercell, with a search for lower electronic states, in our DFT code (576 atoms): 46 s on one H100.", "dielectric-dependent r²SCAN hybrid single point of the defect in the perfect supercell, with a search for lower electronic states, in our DFT code (576 atoms): 61 s on one H200.", "dielectric-dependent r²SCAN hybrid single point of the host alone in the perfect supercell, with a search for lower electronic states, in our DFT code (576 atoms): 56 s on one H200."]}